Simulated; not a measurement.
{"formula": "Ca3AsN", "space_group": "Pnma", "property": "self-trapping of a carrier as a small polaron", "of": {"carrier": "hole"}, "method": {"name": "r²SCAN supercell at one k-point, searched from several distortions in PBEsol, with the carrier's self-interaction avoided by taking its energy from an orbital of the distorted, neutral cell and its forces from a run with a twentieth of it", "program": "VASP 6.6.1, with our DFT code for the permittivities", "known_error": "In 34 cases in oxides and halides, of which only three were free holes, it agreed with measurement on whether a carrier traps itself."}, "notes": ["A starting distortion around a single atom was calculated for N, Ca and As.", "The remaining notes are on the crystal's structure and ground state.", "The gap in r²SCAN is typically 20 to 30% too narrow, by our tests."], "structure": {"cell": {"a": 6.699, "b": 9.502, "c": 6.701}, "sites": [["Ca", "4c", 0.0062, 0.25, 0.0396], ["Ca", "8d", 0.2186, 0.0204, 0.7186], ["As", "4c", 0.4834, 0.25, -0.0019], ["N", "4a", 0, 0, 0]], "relaxed_in": "r²SCAN", "starting_structure": "a measured one from the Crystallography Open Database"}, "values": {"trapping_energy_eV": 0.0}, "ground_state": {"method": "r²SCAN", "program": "our DFT code", "energy_above_hull_meV_per_atom": 0, "magnetic_order": "none"}, "notes_on_the_results": {"notes": ["The supercell has 60 atoms, and its images lie 9.5 Å apart. In that cell, at one mean-value k-point, away from Γ, VASP relaxed four starting distortions with PBEsol, in which none bound the hole, and then the likeliest of them with r²SCAN. In r²SCAN, at that k-point, the undistorted cell's highest filled orbital is 60% on N, 23% on As and 18% on Ca, counting only what lies within spheres about the atoms.", "No self-trapped hole was found. From the likeliest starting structure it spread too far to count as localised in both functionals, even when the forces that it exerts on the atoms were artificially increased. So the trapping energy is given as 0. A large polaron, wider than the cell, isn't ruled out."]}, "run_times": {"this_property": ["Our DFT code, r²SCAN single point (20 atoms, 24 k-points): 12 s on 4 vCPUs (Intel Xeon).", "Our DFT code, r²SCAN DFPT Γ-point phonons, permittivity and Born charges with their ground state (20 atoms, 72 k-points, further k-points of its own for the field's response): 3.4 min on 16 vCPUs (AMD EPYC).", "pydefect, finite-size charge corrections, 2 runs: 3 s each on 4 vCPUs (AMD EPYC)."]}}